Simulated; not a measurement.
{"formula": "Y2BiTeO8", "space_group": "Cmmm", "property": "relaxed structure and formation energy", "method": {"name": "r²SCAN", "program": "dft", "known_error": "On oxides and halides in our tests, it missed measured formation enthalpies by 0.07 eV per atom and volumes by 1% on average. Its competing phases and elements may have used any of our builds. Put on one zero, their energies agreed within 0.13 meV per atom in nine of ten, but about one magnetic run in fifty ended in another state."}, "notes": ["A learned potential took the relaxation's first steps, and DFT finished it. No distortion of lower symmetry was looked for, except any that an order of spins or orbitals brings, so the crystal may be unstable against one.", "The values with spin–orbit coupling rest on a further run, with no atom moved. All the others leave it out. In our tests on four compounds of Pb, formation energies lay 0.12 eV per atom below measured enthalpies on average without the coupling, and 0.03 below with it.", "The hull is built from a list of measured and predicted phases of these elements, in the same method. Most of those were relaxed by a learned potential and then loosely by DFT, which in a few left the potential's cell as it was.", "In our tests the cohesive energies of 22 transition metals missed by 0.4 eV per atom on average, and a compound carries its elements' errors in proportion.", "Without spin–orbit coupling, which lowers free atoms of Tl, Pb, Bi and Po, the cohesive energy is too high.", "The states at the Fermi level are averaged over about 0.1 eV.", "A label such as O1 counts that element's sites, in the structure's order.", "Our list of phases has no other structure of this formula, so none was compared.", "By the formula's charges, its Bi or Te has a partly filled s shell, so in the real crystal those ions may split into two valences and open a gap. In our tests BaBiO₃, SrBiO₃ and BiO₂ were metals with one Bi site, but had gaps in lower forms with two."], "structure": {"cell": {"a": 6.91, "b": 7.159, "c": 6.846}, "sites": [["Y", "4k", 0, 0, 0.2587], ["Bi", "2b", 0.5, 0, 0], ["Te", "2c", 0.5, 0, 0.5], ["O", "4g", 0.1915, 0, 0], ["O", "4h", 0.2228, 0, 0.5], ["O", "8n", 0, 0.3183, 0.2866]], "relaxed_in": "r²SCAN", "before_relaxation": {"source": "a calculated one from the Alexandria database", "space_group": "Cmmm", "cell": {"a": 6.991, "b": 7.254, "c": 6.907}, "sites": [["Y", "4k", 0, 0, 0.2586], ["Bi", "2b", 0.5, 0, 0], ["Te", "2c", 0.5, 0, 0.5], ["O", "4g", 0.1898, 0, 0], ["O", "4h", 0.2219, 0, 0.5], ["O", "8n", 0, 0.3181, 0.2855]]}}, "values": {"formation_energy_eV_per_atom": -2.253, "energy_above_hull_meV_per_atom": 114, "cohesive_energy_eV_per_atom": 5.21, "band_gap_eV": 0.0, "states_at_fermi_level_per_eV_per_atom": 0.14, "unenhanced_sommerfeld_coefficient_mJ_per_K2_per_mol_of_atoms": 0.33, "density_g_per_cm3": 6.3, "volume_Å3_per_atom": 14.11, "magnetic_order": "none", "formation_energy_with_spin_orbit_eV_per_atom": -2.205, "band_gap_with_spin_orbit_eV": 0.0, "states_at_fermi_level_with_spin_orbit_per_eV_per_atom": 0.14, "dimensions_of_bonding": 3, "is_polar": false, "nearest_neighbours_Å": {"Te–O": 1.92, "Bi–O": 2.13, "Y–O": 2.21}, "neighbours": {"Y": "6 O (2 at 2.21, 2 at 2.26 and 2 at 2.29 Å) [YO₆ octahedron, angles 74 to 100°]", "Bi": "6 O (2 at 2.13 and 4 at 2.35 Å)", "Te": "6 O (2 at 1.92 and 4 at 1.96 Å) [TeO₆ octahedron, angles 83 to 97°]", "O1": "1 Bi at 2.13 Å and 2 Y at 2.21 Å", "O2": "1 Te at 1.92 Å and 2 Y at 2.26 Å", "O3": "1 Te at 1.96 Å, 1 Y at 2.29 Å and 1 Bi at 2.35 Å"}, "shortest_distances_of_other_pairs_Å": {"Y–Y": 3.3, "Y–Bi": 3.88}, "lowest_mixture_of_other_formulas": [{"formula": "Y2TeO6", "space_group": "P2_12_12_1", "share_of_atoms": 0.75, "formation_energy_eV_per_atom": -2.789, "structure_is_from": "the Materials Project"}, {"formula": "BiO2", "space_group": "C2/c", "share_of_atoms": 0.25, "formation_energy_eV_per_atom": -1.1, "structure_is_from": "the Materials Project"}], "energy_above_that_mixture_meV_per_atom": 114}, "notes_on_the_results": {"notes": ["Through its 6 O, Y shares edges with 2 Y, and corners with 4 Bi and 4 Te. Through its 6 O, Bi shares edges with 2 Te, and corners with 8 Y. Through its 6 O, Te shares edges with 2 Bi, and corners with 8 Y.", "The formation energy is relative to hcp Y (ferromagnetic in r²SCAN, unlike the real metal; the moments lower that metal by about 40 meV per Y atom), rhombohedral Bi, trigonal Te and O₂ molecules.", "No lower state came from starting with parallel spins.", "Its Fermi level lies about 0.6 eV below a gap of about 2.2 eV, with 1 hole between them for every 12 atoms."]}, "run_times": {"relaxation_and_ground_state": ["The learned potential PET-MAD, first guess at the structure, which DFT may not use (12 atoms): 11 s on 4 vCPUs (Intel Xeon).", "r²SCAN single point, 5 runs (12 atoms): from 8 s (108 k-points, light settings) to 18 s (500 k-points) on 4 vCPUs (AMD EPYC), summing to 64 s.", "r²SCAN relaxation (12 atoms, 216 k-points, 5 steps): 10 s on 16 vCPUs (AMD EPYC).", "r²SCAN single point with band energies (12 atoms, 256 k-points, bands at 214 k-points): 8 s on 16 vCPUs (AMD EPYC).", "r²SCAN single point with density of states (12 atoms, 108 k-points, 864-point k-mesh for the density of states): 8 s on 16 vCPUs (AMD EPYC).", "r²SCAN+SOC single point with density of states (12 atoms, 108 k-points, 864-point k-mesh for the density of states): 25 s on 16 vCPUs (AMD EPYC).", "Together these used 19 vCPU-minutes."]}}